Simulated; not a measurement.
{"formula": "RbI", "space_group": "Fm-3m", "property": "the elastic constants, and the bulk, shear and Young's moduli", "method": {"name": "small strains, starting from the crystal as relaxed in BEEF-vdW", "program": "VASP 6.6.1", "run_in": "BEEF-vdW", "as_run": ["VASP strained the relaxed crystal, in BEEF-vdW."], "in_general": "The cell is strained slightly along each independent direction, its atoms are relaxed, and the elastic constants are read from the stresses, in the ground state's own method and magnetic order. The moduli are Hill's means for a dense polycrystal at 0 K. They say how a perfect crystal gives at first, and nothing of when it yields or breaks. Our DFT code, VASP or ABINIT gives the forces and stresses, and our own scripts fit the constants to them. Outside our DFT code they also relax the atoms, and they correct VASP's stress for its cutoff."}, "notes": ["VASP strained the relaxed crystal, in BEEF-vdW."], "caution": "Some of these results are doubtful; see the notes after them.", "values": {"bulk_modulus_in_GPa": 10, "shear_modulus_in_GPa": 5, "Young's_modulus_in_GPa": 13}, "structure": {"cell": {"a": 7.563}, "sites": [["Rb", "4a", 0, 0, 0], ["I", "4b", 0.5, 0.5, 0.5]], "relaxed_in": "BEEF-vdW", "starting_structure": "a measured one from the Crystallography Open Database"}, "notes_on_the_results": {"notes": ["Elastic constants in GPa (atoms relaxed under strains of about 1%): C₁₁ = 23.8, C₁₂ = 2.8, C₄₄ = 3.1.", "A polycrystal, by Hill's mean: bulk modulus 9.8 GPa, shear modulus 5.2 GPa, Young's modulus 13.3 GPa, Poisson's ratio 0.27. The crystal is so anisotropic that the mean is only a rough guide, since Reuss's and Voigt's bounds put the shear modulus between 4.4 and 6.1 GPa."]}, "run_times": {"this_calculation": ["The learned potential PET-OMat, finite-difference Hessian to precondition DFT's relaxation, 2 runs (2 atoms): 1 s each on 4 vCPUs (AMD EPYC).", "VASP, BEEF-vdW relaxation in a fixed cell for the elastic constants, 2 runs (2 atoms, 6×6×6 k-mesh, 1 step): 23 to 26 s each on 16 vCPUs (Intel Xeon).", "Together these used 13 vCPU-minutes."]}}